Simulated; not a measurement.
{"property": "capture of carriers at a defect's level", "host": "4H-SiC", "formula": "SiC", "space_group": "P6_3mc", "defect": "vanadium (V, which isn't a vacancy) on a site of Si next to a vacancy of C", "symbol": "V_Si–v_C", "level": "(-1/-2)", "lies_on": "the hexagonal site of C and the quasi-cubic site of Si", "method": "Every value is calculated by DFT, and not measured, in our plane-wave PAW DFT code. Each is under its method's name: the screened hybrid HSE06; DD-r²SCAN, which is r²SCAN with a share of 1/ε∞ = 0.151 of unscreened exact exchange; the middle-range hybrid HISS; or plain r²SCAN, whose gap is too narrow. The cell has 160 sites, on r²SCAN's lattice, with a shifted 2×2×2 k-mesh and smooth cutoffs centred on 390 eV (HSE06, DD-r²SCAN, HISS and r²SCAN). Each charge's start came from a search of many sites, shapes and spins in r²SCAN and HSE06, on an earlier build. HSE06 relaxed those starts. To find two states that a downhill path joins, one charge's structure is then given the other charge and relaxed. Each method relaxed both states at those spins, and followed each along the line through the minima, with closed shells kept unpolarised. Lower electronic states were searched for at both minima's structures, and not at the other points. The points take a looser SCF tolerance than the default, which moved a test's energy by under 0.2 meV. Where the carrier leaves its orbital on the defect, the difference of the two curves is extended as a straight line. Levels have Kumagai and Oba's correction (Phys. Rev. B 89, 195205), and count from that method's own band edges. The ions beyond the cell are added, as a second vibration that a point charge displaces, to the relaxation energies, Huang–Rhys factors, light, barriers and cross-sections. Cross-sections follow Alkauskas, Yan and Van de Walle (Phys. Rev. B 90, 075202), on each method's anharmonic curves. All take HSE06's electron–phonon coupling with the bands within 26 meV of the edge, uncorrected for the cell's charge, and a point charge's Sommerfeld factor at HSE06's harmonic mean mass. That analysis is by our own code. There is no spin–orbit coupling, dispersion term, vibrational entropy or narrowing of the gap by vibrations.", "lab_check": {"result": "This kind missed most of the marks that were set before it was compared with measurements. Only its levels passed. The figures are HSE06's, mostly for Si, Ge and GaN, and no gate oxide or silicon nitride was checked.", "levels": "Passed in HSE06 and DD-r²SCAN, and missed in the other two. 55 of 57 were found, and missed by 0.13 eV on average (10% of the gap), and by up to 0.67. DD-r²SCAN's missed by 0.13, HISS's by 0.18 and r²SCAN's by 0.28. Differences within a host missed by 0.14 eV, which is 90% of their mean size, though those over 0.2 eV had the right sign in 93% of pairs. The only three in oxides (Ga₂O₃ and ZnO) were all about 0.4 eV too shallow (34 to 71% of their depth). HSE06's gaps of GaN and AlN are 8% too narrow, and the other hybrids' 5 to 16% too wide. Oxides' gaps may be further off.", "relaxation_energies": "Missed. 20 were too large by 0.17 eV on average (53% of the measured mean), as an offset and not a factor, and the other hybrids' were larger still. In GaN about 0.07 eV of that comes from how the measured ones are defined. Changes within a host were good to 28%, and those over 0.1 eV had the right sign in 96% of pairs. Ten phonon energies were 37% too low, largely as they leave out the ions beyond the cell.", "light": "Missed. All 16 energies were too low, by 0.45 eV on average (17%; DD-r²SCAN's missed by 12% and HISS's by 11%) and by up to 1.3 in ZnO, though changes over 0.2 eV within a host all had the right sign. Ten widths in GaN were within 11% on average, but their order was unreliable.", "cross_sections": "Missed badly. 30 of 44 got a value. The 16 that release under three times their relaxation energy were off by a median factor of 10, and by up to 10⁵. The other 14 were off by a median factor of about 6,000, and by up to 10¹⁰ or more, nearly all too low, as were all 7 at attractive centres.", "barriers": "Missed. The cross-sections' own had a value for only 11, which missed by 0.02 eV on average, or as much as their size. Of the 16 classical barriers on the curves, 8 were under 0.1 eV, and the rest were 0.12 to 2.3 eV. So a high barrier or a small cross-section here doesn't show that the real capture is slow."}, "known_error": "A random sample, of 69 levels of 25 defects, was repeated in HSE06 in a cell about twice as large, at one k-point. In gaps over 2 eV the levels moved by 0.3% of the gap on average, the relaxation energies by 1.5% of their mean and the barriers by 5% of theirs. In narrower gaps those were 1.3%, 7% and 27%, the last mostly in a few cases. Cross-sections typically moved under twofold, but at worst by over 10⁵ (in Ge). By the later, fuller set of those repeats, about one in nine distances between the minima, and one in seven Huang–Rhys factors, moved by 10% or more. Searching 26 crossings in all coordinates changed their barriers by about 20% of their mean, and lowered 5 by over 0.1 eV. In a small cell, VASP's HSE06 repeated 172 sums of the two relaxation energies to 0.3% of their mean in the wider gaps, and to 0.5% in the narrower. In one more it ended in another electronic state, and was 55% higher. A barrier that rests on an extended curve is rough. Searching 61 defects again, with three times the random moves, found a lower state at 7 of their 183 stable charges (4%).", "definitions": "Q is the mass-weighted distance along the straight line from the higher charge's minimum (x = 0) to the lower's (x = 1). A charge's relaxation energy is its energy at the other's structure above its own minimum. Its phonon energy is from the cell's curvature along Q about that minimum, and its Huang–Rhys factor counts the phonons in its relaxation. A barrier on the curves is the least classical energy at which the two states meet, with the carrier at its band's edge. Tunnelling or a crossing off the line can make a real activation energy far lower, and a repulsive centre's field adds to it. Marcus's is (released − λ)²/4λ, for the mean relaxation energy λ, where the two are within twofold. A capture is inverted if it releases more than the final charge's relaxation energy. Light's energies are vertical ones, between the level and that band's edge. They're given where they lie in the gap and both charges keep the carrier on the defect, and don't show that it glows. A width is at half height, for a Gaussian. It takes one vibration along the line for all those in the cell, and so is narrower than they would give wherever soft and stiff ones both take part. A cross-section is for direct capture by many phonons alone, into one final structure, and is the coefficient over √(3kT/m), with the density-of-states mass. It leaves out capture through excited or hydrogen-like states, other vibrations, Auger capture and light, so a real one can be far larger. The carrier is taken to be in its band, though many oxides trap holes by themselves. A host's atom between the sites, with an empty site beside it, has sometimes just swung aside by about 1 Å, with its bonds whole. A small v is a vacancy.", "notes_with_values_in_HSE06_unless_they_name_another_method": ["Some of these results are doubtful; see the notes after them."], "band_gap_eV": {"HSE06": 3.14, "DD-r²SCAN": 3.5, "HISS": 3.68, "r²SCAN": 2.61}, "level_above_valence_band_eV": {"HSE06": 2.22, "DD-r²SCAN": 2.42, "HISS": 2.61, "r²SCAN": 1.93}, "distance_between_the_minima_u½Å": {"HSE06": 1.16, "DD-r²SCAN": 1.22, "HISS": 1.36, "r²SCAN": 1.11}, "longest_move_of_an_atom_Å": {"HSE06": 0.12, "DD-r²SCAN": 0.13, "HISS": 0.14, "r²SCAN": 0.12}, "part_of_each_relaxation_energy_from_ions_beyond_the_cell_eV": 0.09, "states": [{"charge": -1, "net_spin_μB": 0, "structure_in_HSE06": "One V lies 0.43 Å from a 4-fold site of Si, with 3 C at 2.07 to 2.16 Å and 1 Si at 2.62 Å. A 4-fold site of C is empty, 1.48 Å from the V.", "relaxation_energy_eV": {"HSE06": 0.42, "DD-r²SCAN": 0.43, "HISS": 0.53, "r²SCAN": 0.36}, "phonon_energy_meV": {"HSE06": 44, "DD-r²SCAN": 43, "HISS": 44, "r²SCAN": 42}, "Huang_Rhys_factor": {"HSE06": 8.1, "DD-r²SCAN": 8.7, "HISS": 11.0, "r²SCAN": 7.1}}, {"charge": -2, "net_spin_μB": 1, "structure_in_HSE06": "One V lies 0.54 Å from a 4-fold site of Si, with 3 C at 2.12 to 2.25 Å and 3 Si at 2.50 to 2.59 Å. A 4-fold site of C is empty, 1.38 Å from the V.", "relaxation_energy_eV": {"HSE06": 0.43, "DD-r²SCAN": 0.44, "HISS": 0.52, "r²SCAN": 0.36}, "phonon_energy_meV": {"HSE06": 47, "DD-r²SCAN": 46, "HISS": 47, "r²SCAN": 44}, "Huang_Rhys_factor": {"HSE06": 7.9, "DD-r²SCAN": 8.4, "HISS": 9.9, "r²SCAN": 6.9}}], "electron_capture": {"reaction": "V_Si–v_C(-1) + e⁻ → V_Si–v_C(-2)", "centre": "repulsive", "energy_released_eV": {"HSE06": 0.92, "DD-r²SCAN": 1.08, "HISS": 1.07, "r²SCAN": 0.68}, "barrier_rests_on_an_extended_curve_in": "DD-r²SCAN", "barrier_on_the_curves_eV": {"r²SCAN": 0.07}, "Marcus's_barrier_eV": {"HSE06": 0.15, "DD-r²SCAN": 0.23, "HISS": 0.14, "r²SCAN": 0.07}, "emitted_light_eV": {"HSE06": 0.5, "DD-r²SCAN": 0.64, "HISS": 0.55, "r²SCAN": 0.32}, "its_width_at_0_K_eV": {"HSE06": 0.38, "DD-r²SCAN": 0.38, "HISS": 0.39}, "absorbed_light_that_frees_the_carrier_eV": {"HSE06": 1.34, "DD-r²SCAN": 1.51, "HISS": 1.59, "r²SCAN": 1.03}, "direct_multiphonon_cross_section_at_300_K_cm²": {"HSE06": 5.5e-19, "DD-r²SCAN": 1.3e-19, "HISS": 4.6e-19, "r²SCAN": 2.3e-18}, "its_range_among_the_hybrids_in_decades": 0.6, "in_HSE06": {"coupling_eV_per_u½Å": 0.015, "coupling_taken_at": "V_Si–v_C(-2)", "Sommerfeld_factor_at_300_K": 0.014, "coefficient_at_300_K_cm³_per_s": 1.1e-11, "cross_section_cm²": {"150 K": 1e-19, "450 K": 1.5e-18}, "its_activation_energy_near_300_K_eV": 0.06}}, "hole_capture": {"reaction": "V_Si–v_C(-2) + h⁺ → V_Si–v_C(-1)", "centre": "attractive", "energy_released_eV": {"HSE06": 2.22, "DD-r²SCAN": 2.42, "HISS": 2.61, "r²SCAN": 1.93}, "barrier_rests_on_an_extended_curve_in": "HSE06, DD-r²SCAN, HISS and r²SCAN", "barrier_on_the_curves_eV": {"DD-r²SCAN": "over 2.5", "HISS": "over 2.5"}, "Marcus's_barrier_eV": {"HSE06": 1.91, "DD-r²SCAN": 2.26, "HISS": 2.1, "r²SCAN": 1.72}, "emitted_light_eV": {"HSE06": 1.8, "DD-r²SCAN": 1.99, "HISS": 2.09, "r²SCAN": 1.57}, "its_width_at_0_K_eV": {"HSE06": 0.37, "DD-r²SCAN": 0.38, "HISS": 0.41, "r²SCAN": 0.35}, "absorbed_light_that_frees_the_carrier_eV": {"HSE06": 2.64, "DD-r²SCAN": 2.87, "HISS": 3.13, "r²SCAN": 2.29}, "doubts_on_the_cross_section": "In HSE06 the capture releases over three times its relaxation energy, where one vibration gives far too little, and other routes usually take over. An attractive centre often captures much faster through its hydrogen-like states.", "direct_multiphonon_cross_section_at_300_K_cm²": {"HSE06": "under 1e-24", "DD-r²SCAN": "under 1e-24", "HISS": "under 1e-24", "r²SCAN": 7.8e-24}, "in_HSE06": {"coupling_eV_per_u½Å": 0.012, "coupling_taken_at": "V_Si–v_C(-1)", "Sommerfeld_factor_at_300_K": 27.0}}, "agreement_between_methods": {"the_level_lies": {"in the gap's upper half": "HSE06, DD-r²SCAN, HISS and r²SCAN"}, "the_lower_barrier_on_the_curves_is": {"the electron's": "HSE06, DD-r²SCAN, HISS and r²SCAN"}, "the_electron's_capture_is": {"inverted": "HSE06, DD-r²SCAN, HISS and r²SCAN"}, "the_hole's_capture_is": {"inverted": "HSE06, DD-r²SCAN, HISS and r²SCAN"}, "range_of_λ_among_the_hybrids_as_percent_of_its_mean": 22}, "atoms_in_HSE06": {"orbital_that_takes_the_carrier": "By Löwdin's projections at x = 0.5 and one k-point, which can make like atoms differ, it has 37% on V1 (mostly d), 13% on Si2 (mostly p) and 13% on Si1 (mostly p), and 4% on the half of the atoms that is furthest from the defect.", "bonds_and_near_distances_that_change_most_Å_from_-1_to_-2": ["Si1–V1 2.726 → 2.585", "Si2–V1 2.733 → 2.592", "Si3–V1 2.622 → 2.495", "C3–V1 2.156 → 2.252", "C4–V1 2.927 → 2.856", "Si3–Si2 3.064 → 2.998", "Si1–Si3 3.058 → 2.992", "C2–V1 2.070 → 2.121", "Si1–Si2 3.026 → 2.983"], "shortest_distances_between_a_vacancy's_neighbours_Å": ["Si–V 2.62 → 2.50 (3.08 in the perfect crystal)", "Si–V 2.73 → 2.58 (3.08 in the perfect crystal)", "Si–V 2.73 → 2.59 (3.08 in the perfect crystal)", "Si–Si 3.03 → 2.98 (3.08 in the perfect crystal)", "Si–Si 3.06 → 2.99 (3.08 in the perfect crystal)", "Si–Si 3.06 → 3.00 (3.08 in the perfect crystal)"], "columns": "atom | place at x = 0, in Å from the defect's middle | move to x = 1, in Å | moments at x = 0 and 1, in μB | Bader charges likewise", "nearest_atoms": ["V1 | 0.00 0.72 0.18 | 0.00 -0.09 -0.08 | 1.00 1.11 | 1.35 1.29", "Si1 | -1.51 -1.53 0.47 | 0.02 0.08 -0.01 | -0.19 -0.03 | 1.97 1.80", "Si2 | 1.51 -1.54 0.47 | -0.02 0.08 -0.01 | -0.19 -0.03 | 1.98 1.80", "Si3 | 0.00 -0.67 -2.04 | 0.00 -0.01 0.03 | -0.14 -0.05 | 1.91 1.86", "C1 | 1.61 1.95 -0.23 | 0.02 -0.01 0.00 | 0.00 0.01 | -2.66 -2.71", "C2 | -1.61 1.95 -0.23 | -0.02 0.00 0.00 | 0.00 0.01 | -2.66 -2.71", "C3 | 0.00 1.00 2.32 | 0.00 -0.01 0.01 | 0.00 0.01 | -2.66 -2.68", "C4 | 0.00 1.10 -2.72 | 0.00 0.00 0.01 | -0.03 -0.01 | -2.84 -2.85"]}, "curves_in_HSE06": {"columns": "x | Q in u½Å | the cell's energy in eV above its own minimum, of V_Si–v_C(-1) | of V_Si–v_C(-2). Brackets mark a point that the curve leaves out, as one charge's electrons are changing their state there or before it, and a dash one that wasn't obtained.", "points": ["-2.99 | -3.48 | 2.585 | –", "-2.17 | -2.52 | 1.391 | –", "-1.40 | -1.62 | 0.592 | (1.722)", "-0.66 | -0.77 | 0.135 | 0.889", "0.00 | 0.00 | 0.000 | 0.337", "0.25 | 0.29 | 0.020 | 0.193", "0.50 | 0.58 | 0.081 | 0.087", "0.75 | 0.87 | 0.183 | 0.022", "1.00 | 1.16 | 0.328 | 0.000", "1.63 | 1.89 | (0.856) | 0.150", "2.25 | 2.61 | – | 0.616", "2.86 | 3.32 | – | 1.416", "3.47 | 4.03 | – | 2.617"]}, "host_crystal": {"primitive_cell_Å": ["3.0779 0.0000 0.0000", "-1.5390 2.6655 0.0000", "0.0000 0.0000 10.0772"], "supercell_matrix": [[0, 4, 0], [2, -1, -1], [-5, -2, 0]], "nearest_image_Å": 12.3, "means_over_directions_in_r²SCAN": {"optical_permittivity": 6.64, "static_permittivity": 10.0, "mean_longitudinal_optical_phonon_meV": 121}, "masses_of_one_band_and_valley_in_HSE06": {"electron": {"density_of_states": 0.35, "harmonic_mean": 0.34}, "hole": {"density_of_states": 1.6, "harmonic_mean": 0.68}}}, "notes_on_the_results": {"notes_with_values_in_HSE06_unless_they_name_another_method": ["This V_Si–v_C(-1) lies 0.31 eV above the lowest that was found at that charge, which lies on the hexagonal site of C and the hexagonal site of Si. The level between the two charges' lowest states, which needs a change of site, is at 2.53 eV from the valence band's edge.", "V_Si–v_C(-1) has opposed moments, and may be a broken-symmetry stand-in for its true spin state.", "At its own structure V_Si–v_C(-1) has a lower electronic state than the one whose values are given: by 0.03 eV in HSE06 (net spin 2 μB)."]}, "run_times": ["HSE06 relaxation and search for lower electronic states in our DFT code, 4 runs (159 atoms): 31 to 123 s each on one H100.", "HSE06 in our DFT code: both charges' relaxations, the points of both curves, and the searches for lower electronic states (159 atoms): 309 s on one H100.", "HSE06 relaxation of the perfect supercell, and band edges in the primitive cell, in our DFT code (160 atoms): 12 s on one H200.", "HSE06 electron–phonon couplings with the band edges in our DFT code (159 atoms): 140 s on one H100.", "DD-r²SCAN in our DFT code: both charges' relaxations, the points of both curves, and the searches for lower electronic states (159 atoms): 338 s on one H100.", "DD-r²SCAN relaxation of the perfect supercell, and band edges in the primitive cell, in our DFT code (160 atoms): 15 s on one H100.", "HISS in our DFT code: both charges' relaxations, the points of both curves, and the searches for lower electronic states (159 atoms): 438 s on one H100.", "HISS relaxation of the perfect supercell, and band edges in the primitive cell, in our DFT code (160 atoms): 33 s on one H200.", "r²SCAN in our DFT code: both charges' relaxations, the points of both curves, and the searches for lower electronic states (159 atoms): 1,295 s on 32 vCPUs (Intel Xeon 6975P-C).", "r²SCAN relaxation of the perfect supercell, and band edges in the primitive cell, in our DFT code (160 atoms): 17 s on 32 vCPUs (AMD EPYC)."]}